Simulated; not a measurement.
{"formula": "Mn2Pd3Cu2", "space_group": "C2/m", "property": "magnetic moments under pressure", "method": {"name": "r²SCAN, from cells of slightly less and more volume with the shape and atoms relaxed, at 0 K", "program": "dft", "known_error": "In our tests of r²SCAN on three strongly magnetic metals, the net moment's fall with pressure was within 12% of the measured one in two of them, but three times too small in YFe₂, and in 29 crystals whose d ln m/d ln V was 1 or more, another meta-GGA found no magnetic order in half, and typically differed by a factor of two in the rest."}, "notes": ["The remaining notes are on the crystal's structure and ground state.", "r²SCAN can give a metal moments that are too large, or that the real one lacks, and can choose the wrong order."], "values": {"log_moment_slope_with_log_volume": 0.38, "hydrostatic_bulk_modulus_GPa": 148}, "structure": {"cell": {"a": 8.299, "b": 3.897, "c": 6.109, "beta": 99.7}, "sites": [["Mn", "4i", 0.2918, 0, 0.847], ["Pd", "2a", 0, 0, 0], ["Pd", "4i", 0.4177, 0, 0.2882], ["Cu", "4i", 0.1376, 0, 0.4339]], "relaxed_in": "r²SCAN", "starting_structure": "a calculated one from the Alexandria database"}, "ground_state": {"method": "r²SCAN", "program": "dft", "energy_above_hull_meV_per_atom": 48, "magnetic_order": "antiferromagnetic"}, "notes_on_the_results": {"notes": ["With 2% less and more volume (steps of 0.02 in ln V), and the shape and atoms relaxed, in the same magnetic order, the pressure changes by +3.11 and −2.80 GPa, which is a bulk modulus of 148 GPa. Each 1% of volume changes a by 0.29%, b by 0.37% and c by 0.34%, and the angles too.", "The integral of the spin density's size, which is 1.31 μB per atom, changes by −0.77% when squeezed and by +0.74% when stretched, so d ln m/d ln V is 0.38."]}, "run_times": {"this_property": ["r²SCAN relaxation in a fixed cell, 9 runs (14 atoms, 432 k-points, spin-polarised): from 41 s (2 steps) to 76 s (3 steps) on 16 vCPUs (Intel Xeon), summing to 9.2 min."]}}